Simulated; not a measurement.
{"formula": "Na2UO2Se2", "space_group": "C2/m", "property": "phonon spectrum", "method": {"name": "harmonic phonons by finite displacements in r²SCAN", "program": "The DFT code for the forces and phonopy 4.13 for the interpolation, with our own scripts for the force constants and sums", "known_error": "In our tests of r²SCAN on insulators without moments, the highest optical frequency at Γ, without any longitudinal shift, was typically 1.3% from the measured one (91 crystals) and the entropy at 298 K 1.2% (62), with nine in ten within about 6 and 4%, but one soft polar mode was 30% too low."}, "notes": ["The force constants are from frozen waves at 6 distinct wavevectors, on a superlattice that is at least 8 Å across.", "The LO–TO splitting is from Born charges and ε∞ found by perturbation theory with r²SCAN.", "The optical frequencies at Γ are without the shift of the longitudinal modes.", "The sums over the modes are given whether or not the crystal survives to each temperature, and leave out anharmonicity and thermal expansion.", "An instability between the calculated wavevectors could be missed, as could a weak one to a uniform strain.", "The Debye temperature is that of a Debye spectrum with the same mean frequency, and can lie far from the usual one, which rests on the sound waves.", "The dispersion's lines are in the reciprocal axes of the conventional cell, and run from Γ up to the wave that doubles the primitive cell. A point with * is interpolated, which is least sure for the lowest branches, and can make a real mode imaginary. At ζ = 0 the longitudinal modes have their shift for that direction. On a superlattice under 10 Å across, a low mode with * can be off by half or more, as one was in our test of HfVGe. Here the interpolation may well make the lowest modes too soft.", "Wavevectors q are in the reciprocal axes of the conventional cell.", "The vibrations are calculated without spin–orbit coupling, which can shift them with such heavy atoms.", "The remaining notes are on the crystal's structure and ground state.", "The gap in r²SCAN is typically 20 to 30% too narrow, by our tests.", "With spin–orbit coupling a gap in r²SCAN is usually too narrow, so it needn't be nearer the real one than the gap without."], "caution": "Some of these results are doubtful; see the notes after them.", "values": {"has_imaginary_modes": null, "highest_frequency_cm-1": 834, "optical_frequencies_at_gamma_cm-1": [70, 96, 98, 101, 113, 134, 135, 148, 154, 155, 169, 177, 230, 238, 253, 271, 738, 767], "highest_longitudinal_frequency_at_gamma_cm-1": 820, "frequencies_at_zone_boundary_cm-1": {"q = (1, 0, 1/2)": [12, 24, 54, 68, 89, 102, 104, 108, 136, 144, 144, 154, 154, 179, 196, 224, 237, 265, 271, 702, 831], "q = (0, 0, 1/2)": [18, 36, 51, 55, 92, 101, 106, 116, 129, 134, 144, 156, 160, 181, 188, 229, 238, 253, 291, 742, 767], "q = (1, 0, 0)": [32, 41, 46, 57, 85, 101, 103, 115, 133, 134, 146, 156, 164, 188, 188, 223, 233, 265, 279, 725, 828], "q = (1/2, 1/2, 0)": [41, 48, 75, 82, 97, 112, 116, 128, 129, 137, 148, 150, 155, 184, 189, 226, 245, 255, 286, 702, 792], "q = (1/2, 1/2, 1/2)": [52, 54, 73, 82, 85, 108, 115, 126, 133, 139, 150, 156, 157, 179, 184, 228, 245, 254, 284, 703, 791]}, "dispersion_cm-1": {"(ζ, 0, 0)": {"ζ = 0": [0, 0, 0, 70, 96, 101, 104, 119, 134, 135, 148, 154, 169, 171, 201, 230, 238, 253, 275, 738, 817], "ζ = 1/4*": [10, 12, 20, 68, 94, 101, 103, 118, 134, 134, 147, 155, 168, 173, 200, 231, 235, 256, 275, 735, 819], "ζ = 1/2*": [22, 22, 37, 63, 91, 102, 102, 116, 134, 134, 147, 155, 166, 178, 197, 229, 232, 261, 276, 730, 823], "ζ = 3/4*": [29, 33, 47, 58, 87, 101, 103, 115, 134, 134, 147, 156, 165, 183, 193, 225, 233, 264, 278, 726, 826], "ζ = 1": [32, 41, 46, 57, 85, 101, 103, 115, 133, 134, 146, 156, 164, 188, 188, 223, 233, 265, 279, 725, 828]}, "(0, ζ, 0)": {"ζ = 0": [0, 0, 0, 70, 98, 101, 102, 113, 134, 135, 148, 155, 169, 177, 204, 230, 238, 271, 287, 738, 767], "ζ = 1/4*": [27, 36, 69, 80, 84, 105, 111, 119, 133, 136, 147, 149, 165, 167, 204, 229, 241, 264, 288, 724, 774], "ζ = 1/2*": [39, 49, 78, 82, 96, 110, 115, 127, 131, 136, 147, 150, 156, 183, 189, 229, 239, 258, 286, 703, 791], "ζ = 3/4*": [43, 56, 64, 78, 85, 104, 107, 124, 127, 135, 146, 151, 166, 174, 199, 232, 237, 267, 275, 702, 812], "ζ = 1": [32, 41, 46, 57, 85, 101, 103, 115, 133, 134, 146, 156, 164, 188, 188, 223, 233, 265, 279, 725, 828]}, "(0, 0, ζ)": {"ζ = 0": [0, 0, 0, 70, 96, 99, 101, 134, 135, 135, 148, 154, 155, 169, 191, 230, 238, 253, 293, 738, 770], "ζ = 1/8*": [7, 12, 20, 68, 95, 100, 101, 129, 135, 135, 147, 155, 156, 171, 190, 230, 238, 253, 292, 738, 770], "ζ = 1/4*": [13, 23, 36, 64, 94, 101, 103, 122, 133, 134, 146, 155, 158, 177, 189, 230, 238, 253, 292, 740, 769], "ζ = 3/8*": [17, 32, 47, 59, 92, 101, 105, 117, 131, 134, 145, 155, 159, 180, 188, 229, 238, 253, 291, 742, 768], "ζ = 1/2": [18, 36, 51, 55, 92, 101, 106, 116, 129, 134, 144, 156, 160, 181, 188, 229, 238, 253, 291, 742, 767]}}, "density_of_states": {"bin_width_cm-1": 50, "percent_of_modes": [8, 16, 28, 18, 10, 10, 0, 0, 0, 0, 0, 0, 0, 1, 4, 3, 2]}, "mean_frequency_cm-1": 203, "mean_frequency_by_element_cm-1": {"Na": 128, "U": 133, "O": 395, "Se": 122}, "debye_temperature_of_the_mean_frequency_K": 389, "widest_gap_cm-1": 400, "branch_groups": [{"branches": 15, "range_cm-1": [0, 205], "kinetic_energy_percent": {"Na": 39, "Se": 39, "U": 18}}, {"branches": 2, "range_cm-1": [223, 245], "kinetic_energy_percent": {"O": 92}}, {"branches": 2, "range_cm-1": [253, 293], "kinetic_energy_percent": {"O": 88}}, {"branches": 1, "range_cm-1": [693, 742], "kinetic_energy_percent": {"O": 99}}, {"branches": 1, "range_cm-1": [767, 834], "kinetic_energy_percent": {"O": 88, "U": 12}}], "zero_point_energy_meV_per_atom": 37.7, "vibrational_free_energy_meV_per_atom": {"50 K": 37, "100 K": 32, "200 K": 11, "298 K": -20, "600 K": -157, "1000 K": -397}, "vibrational_entropy_J_per_K_mol_atoms": {"50 K": 5.0, "100 K": 13.4, "200 K": 26.1, "298 K": 34.7, "600 K": 51.1, "1000 K": 63.6}, "isochoric_heat_capacity_J_per_K_mol_atoms": {"50 K": 8.3, "100 K": 15.7, "200 K": 20.6, "298 K": 22.4, "600 K": 24.1, "1000 K": 24.6}, "isochoric_specific_heat_at_298_K_J_per_g_K": 0.33, "mean_on_site_force_constant_N_per_m": {"Na": 24, "U": 575, "O": 204, "Se": 83}, "rms_displacement_along_one_axis_at_298_K_Å": null, "rms_displacement_along_one_axis_at_0_K_Å": null, "rms_displacement_by_axis_at_298_K_Å": null}, "structure": {"cell": {"a": 11.919, "b": 4.132, "c": 7.035, "beta": 122.43}, "sites": [["Na", "4i", 0.1955, 0, 0.7366], ["U", "2a", 0, 0, 0], ["O", "4i", 0.1715, 0, 0.0645], ["Se", "4i", 0.4368, 0, 0.6856]], "relaxed_in": "r²SCAN", "starting_structure": "a calculated one from the Alexandria database"}, "ground_state": {"method": "r²SCAN", "program": "dft", "energy_above_hull_meV_per_atom": 32, "magnetic_order": "none"}, "notes_on_the_results": {"notes": ["No mode is imaginary at the wavevectors that were calculated. Between them the interpolation dips to 3i cm⁻¹ in a few modes, which is probably its own error.", "The zone's boundary is listed only where a wave doubles the cell. The softest mode there has 50% of its kinetic energy on U and 37% on Se, and moves the atoms mostly along b.", "The displacements are unsettled and may be far off, and the sums at 50 to 200 K are less sure than the rest, since they rest on the longest waves, which the interpolation makes too soft.", "A mode at Γ or on the zone's boundary is too soft, beside the calculation's noise, to be sure of its frequency or that it's real."]}, "run_times": {"this_property": ["r²SCAN single point, 17 runs (7 atoms, 192 k-points): 22 to 53 s each on 4 vCPUs (Intel Xeon), summing to 12 min.", "r²SCAN single point, 48 runs (14 atoms, 96 k-points): 8 to 48 s each on 16 vCPUs, summing to 17 min.", "r²SCAN DFPT permittivity and Born charges with their ground state (7 atoms, 192 k-points, 256-point k-mesh for the field's response in a reduced basis, 8×8×8 k-mesh for the sum of the electric susceptibility): 93 s on 16 vCPUs (AMD EPYC).", "phonopy, phonon spectrum and thermal properties from given force constants (7 atoms): 2 s on 4 vCPUs (AMD EPYC).", "phonopy, phonon density of states from given force constants (7 atoms): 2 s on 4 vCPUs (AMD EPYC).", "phonopy, phonon dispersion from given force constants (7 atoms): 1 s on 4 vCPUs (AMD EPYC).", "Together these used 5.8 vCPU-hours."]}}